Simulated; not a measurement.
{"formula": "NiIn2Se4", "space_group": "P1", "property": "magnetic ordering temperature, exchange couplings and magnons", "method": {"name": "r²SCAN+rVV10 fit to collinear orders' energies, with a classical Monte Carlo", "program": "The DFT code and UppASD 6.0.2", "known_error": "On insulators in our tests, it came within a quarter of the measured ordering temperature for 8 of 17, and was mostly too high."}, "notes": ["These values belong to the calculated collinear order, which may well not be the real one, and another order would have others.", "The couplings are from the energies of collinear orders, with the relaxed crystal held. 17 runs were made, in cells of up to 28 atoms. The k-meshes have 30 to 60 points.", "The model leaves out anisotropy, which can hold a collinear order against a small gain.", "The Curie–Weiss temperature is much rougher than an ordering temperature, and can have the wrong sign where couplings compete.", "A coupling's neighbours are the number of such pairs that an atom of its first site has, on average.", "With the same couplings, quantum spins S would have mean-field and Curie–Weiss temperatures (S + 1)/S times as large as these classical ones.", "For Cr, Mn, Fe and Ni, r²SCAN's couplings are about 1.2 to 2.2 times too strong (judging by Alaei et al., arXiv:2504.15764). Classical spins order too low, which partly hides that in the temperature.", "The remaining notes are on the crystal's structure and ground state.", "Without a U, the gap in r²SCAN+rVV10 of a compound with moments on an open d shell can be several times too narrow.", "r²SCAN+rVV10 can choose the wrong magnetic order, or give one to a crystal that really has none."], "caution": "Some of these results are doubtful; see the notes after them.", "structure": {"cell": {"a": 5.506, "b": 5.706, "c": 6.931, "alpha": 67.49, "beta": 66.91, "gamma": 89.94}, "sites": [["Ni", "1a", 0, 0, 0], ["In", "1a", 0.4731, 0.492, 0.0034], ["In", "1a", 0.7101, 0.2314, 0.5074], ["Se", "1a", 0.0836, 0.6388, 0.271], ["Se", "1a", 0.302, 0.3971, 0.7334], ["Se", "1a", 0.5859, 0.0695, 0.2492], ["Se", "1a", 0.8863, 0.8656, 0.7539]], "relaxed_in": "r²SCAN+rVV10", "starting_structure": "a calculated one from the Open Quantum Materials Database"}, "values": {"neel_temperature_K": null, "mean_field_temperature_K": null, "curie_weiss_temperature_K": -83, "model_keeps_the_order": false, "magnon_bandwidth_meV": null, "mean_spins_with_what_they_induce_μB": {"Ni": 2.0}, "chief_couplings": [{"pair": "Ni–Ni", "distance_Å": 5.51, "neighbours": 2, "spins": "parallel", "J_meV": -0.71}, {"pair": "Ni–Ni", "distance_Å": 6.93, "neighbours": 2, "spins": "opposed", "J_meV": -1.67}, {"pair": "Ni–Ni", "distance_Å": 6.96, "neighbours": 2, "spins": "opposed", "J_meV": -2.33}, {"pair": "Ni–Ni", "distance_Å": 7.09, "neighbours": 2, "spins": "parallel", "J_meV": -0.72}, {"pair": "Ni–Ni", "distance_Å": 7.13, "neighbours": 2, "spins": "parallel", "J_meV": -0.89}, {"pair": "Ni–Ni", "distance_Å": 7.93, "neighbours": 2, "spins": "opposed", "J_meV": -4.38}]}, "ground_state": {"method": "r²SCAN+rVV10", "program": "dft", "energy_above_hull_meV_per_atom": 51, "magnetic_order": "antiferromagnetic"}, "notes_on_the_results": {"notes": ["They are fitted to E = −Σ J e·e over pairs of unit vectors, so a positive J favours parallel spins. There are 7 couplings, out to 7.9 Å, which take in those of longer bonds. Of the couplings, 1 is too small to tell from none, and taken as none. The fit has no separate term for one bond within that reach, at 7.93 Å, so its coupling is either missing or taken in by others. The fit misses the energies by 0.61 meV per spin, where those energies span 17 meV per spin. So large a misfit could hide weak couplings that matter, so the results are rough.", "All of one atom's couplings add up to: Ni +12.1 meV. In such a sum each counts as positive where it favours this order. In the model, parallel spins lie 17 meV per spin above this order, with the structure held.", "Cooled in UppASD, the model ends in a spiral or canted state, 1.5 meV per spin below this order. That gain is 19.4% of the cooled state's energy. In that state the Ni–Ni pairs at 6.96 Å that are opposed in this order have a mean cosine of −0.59, and the Ni–Ni pairs at 7.13 Å that are parallel in this order have a mean cosine of −0.95.", "In a classical Monte Carlo (UppASD) the cooled state orders at 36 K, against 57 K in mean field. Since that state isn't the collinear order that was calculated, neither of its temperatures is given as a value.", "The remaining notes are on the crystal's structure and ground state.", "The crystal's relaxation began in space group I-4 with 7 atoms in the primitive cell, and didn't keep that symmetry."]}, "run_times": {"this_property": ["r²SCAN+rVV10 single point, 17 runs (spin-polarised): from 19 s (14 atoms, 60 k-points) to 77 s (28 atoms, 30 k-points) on 16 vCPUs, summing to 12 min.", "UppASD, classical Heisenberg Monte Carlo temperature scan with the model's ground state (2 spins and 12 couplings per cell, supercells of some thousands of spins): 15 s on 16 vCPUs (Intel Xeon).", "Together these used 3.3 vCPU-hours."]}}